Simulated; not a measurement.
{"formula": "Ca3Au2In4", "space_group": "C2/m", "property": "electric field gradients and quadrupole couplings", "method": {"name": "r²SCAN", "program": "dft", "known_error": "These runs use's own PAW data, which differ from the ground state's."}, "notes": ["The gradients are for atoms at rest. Vzz is the tensor's principal value of largest size. A coupling is the size of eQVzz/h, for the isotope's tabulated quadrupole moment Q (Stone, IAEA, INDC(NDS)-0833, 2021). A site's number counts its element's sites in the structure's order.", "Spin–orbit coupling is left out, which can move the gradients at and beside Au and In. In our tests it moved some heavy elements' by next to nothing, and Bi's in Bi₂Se₃ by over half."], "values": {"sites": {"Ca1": {"Vzz_1e21_V_per_m2": -0.97, "asymmetry": 0.6, "isotope": "43Ca", "quadrupole_coupling_size_MHz": 0.959, "highest_NQR_line_MHz": 0.198}, "Ca2": {"Vzz_1e21_V_per_m2": 0.9, "asymmetry": 0.55, "isotope": "43Ca", "quadrupole_coupling_size_MHz": 0.888, "highest_NQR_line_MHz": 0.184}, "Au": {"Vzz_1e21_V_per_m2": 37.6, "asymmetry": 0.03, "Vzz_axis": "at 87° to its shortest bond (to In)", "isotope": "197Au", "quadrupole_coupling_size_MHz": 497, "highest_NQR_line_MHz": 248}, "In1": {"Vzz_1e21_V_per_m2": 7.62, "asymmetry": 0.02, "isotope": "115In", "quadrupole_coupling_size_MHz": 142, "highest_NQR_line_MHz": 23.7}, "In2": {"Vzz_1e21_V_per_m2": 10.5, "asymmetry": 0.19, "isotope": "115In", "quadrupole_coupling_size_MHz": 196, "highest_NQR_line_MHz": 32.7}}}, "structure": {"cell": {"a": 11.365, "b": 4.734, "c": 9.279, "beta": 114.33}, "sites": [["Ca", "2a", 0, 0, 0], ["Ca", "4i", 0.3157, 0, 0.3618], ["Au", "4i", 0.4009, 0, 0.7321], ["In", "4i", 0.0177, 0, 0.3548], ["In", "4i", 0.2587, 0, 0.9158]], "relaxed_in": "r²SCAN", "starting_structure": "a calculated one from the Alexandria database"}, "ground_state": {"method": "r²SCAN", "program": "dft", "energy_above_hull_meV_per_atom": 26, "magnetic_order": "none"}, "notes_on_the_results": {"notes": ["By Löwdin's projections in the DFT code, Au's d orbitals hold 9.67 electrons, and dxy + dx²−y² − (dxz + dyz)/2 − dz² is −0.06, with z along the axis of Vzz. These counts move charge from anions to cations, so they compare only between sites with like neighbours, and to about 0.03 electron. A positive imbalance makes Vzz more positive, but uneven p orbitals, which aren't counted, often outweigh it.", "The gradient at Au is less sure than the known error says. Those of linear gold(I) were 11 to 38% too small, and those of square-planar gold(III) up to 1.9 mm/s off, most of all where the measured one is near zero.", "At Ca1, Ca2, In1 and In2, a coarser mesh of k-points may change the gradient by up to a quarter, or by 0.04 × 10²¹ V/m² where it is small."]}, "run_times": {"this_property": ["r²SCAN single point with electric field gradients (9 atoms, 1,728 k-points): 48 s on 16 vCPUs (Intel Xeon).", "r²SCAN single point with electric field gradients on a coarser k-mesh as a check (9 atoms, 810 k-points): 1.9 min on 4 vCPUs (Intel Xeon).", "r²SCAN single point (9 atoms, 432 k-points): 16 s on 16 vCPUs (AMD EPYC).", "Together these used 25 vCPU-minutes."]}}